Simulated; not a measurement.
{"formula": "Sr4ZrN4", "space_group": "P-1", "property": "Seebeck coefficient against doping and temperature", "of": {"carriers": "holes"}, "method": {"name": "Boltzmann equation at a constant relaxation time, on r²SCAN's bands with spin–orbit coupling", "program": "The DFT code and BoltzTraP2 26.3.1", "known_error": "In our only tests with gaps over 1 eV in r²SCAN, on three oxides and TiCoSb, whose gaps reach 2.2 eV, it fell short of all 14 measured coefficients, typically by a third. Our checks add no k-points between the lines that a note describes, so a value can occasionally be off by several times what they show, above all where many bands cross near an edge, as in a supercell."}, "notes": ["Each mass is that of one parabolic band with as many holes and the same conductivity or Seebeck coefficient.", "The values without an axis are for grains of all orientations side by side. In so low a symmetry the axes are the conductivity's principal ones, which are found anew at each doping and temperature.", "While one sign of carrier conducts, the coefficient depends on how the relaxation time changes with energy, and not on its length. The second set of values has scattering in proportion to the density of states, which in doped crystals missed measurements by more, nearly always falling short, and sometimes had the wrong sign.", "Doping only moves the Fermi level in the static crystal's bands, which is crude at 10²¹ per cm³. Phonon drag and polarons are left out, and whether the crystal can be so doped or so heated isn't calculated.", "The remaining notes are on the crystal's structure and ground state.", "The gap in r²SCAN is typically 20 to 30% too narrow, by our tests."], "caution": "Some of these results are doubtful; see the notes after them.", "values": {"net_doping_per_cm3": [1e+18, 1e+19, 1e+20, 1e+21], "seebeck_coefficient_microvolt_per_K": {"300 K": [633, 436, 244, 83], "600 K": [725, 527, 330, 145], "900 K": [715, 576, 378, 186]}, "seebeck_coefficient_with_scattering_by_density_of_states_microvolt_per_K": {"300 K": [550, 353, 168, 29], "600 K": [657, 459, 263, 86], "900 K": [-52, 503, 319, 130]}, "seebeck_coefficient_by_axis_microvolt_per_K": {"best conducting": {"300 K": [624, 426, 235, 108], "600 K": [748, 550, 353, 165], "900 K": [741, 589, 392, 196]}, "second": {"300 K": [655, 458, 266, 66], "600 K": [707, 509, 312, 123], "900 K": [710, 559, 362, 170]}, "third": {"300 K": [613, 415, 222, 53], "600 K": [705, 507, 311, 132], "900 K": [651, 569, 373, 188]}}, "conductivity_over_relaxation_time_1e18_per_ohm_m_s": {"300 K": [0.013, 0.13, 1.2, 8.4], "600 K": [0.0079, 0.079, 0.77, 6.2], "900 K": [0.0057, 0.055, 0.54, 4.7]}, "conductivity_over_relaxation_time_by_axis_1e18_per_ohm_m_s": {"best conducting": {"300 K": [0.016, 0.16, 1.5, 12], "600 K": [0.011, 0.11, 1.1, 9.3], "900 K": [0.0083, 0.08, 0.8, 7.2]}, "second": {"300 K": [0.014, 0.14, 1.4, 9.9], "600 K": [0.0092, 0.091, 0.88, 6.6], "900 K": [0.006, 0.058, 0.57, 4.7]}, "third": {"300 K": [0.0077, 0.076, 0.7, 3.8], "600 K": [0.004, 0.04, 0.38, 2.7], "900 K": [0.0028, 0.026, 0.25, 2.1]}}, "undoped_seebeck_coefficient_microvolt_per_K": {"600 K": -854, "900 K": -620}, "undoped_seebeck_coefficient_with_scattering_by_density_of_states_microvolt_per_K": {"600 K": -1069, "900 K": -708}, "undoped_seebeck_coefficient_by_axis_microvolt_per_K": {"best conducting": {"600 K": -863, "900 K": -616}, "second": {"600 K": -856, "900 K": -636}, "third": {"600 K": -837, "900 K": -604}}, "undoped_conductivity_over_relaxation_time_1e18_per_ohm_m_s": {"600 K": 3.2e-05, "900 K": 0.0036}, "undoped_conductivity_over_relaxation_time_by_axis_1e18_per_ohm_m_s": {"best conducting": {"600 K": 3.9e-05, "900 K": 0.0045}, "second": {"600 K": 3.2e-05, "900 K": 0.0036}, "third": {"600 K": 2.5e-05, "900 K": 0.0028}}, "undoped_carriers_of_each_sign_per_cm3": {"600 K": 440000000000000.0, "900 K": 5.6e+16}, "fermi_level_below_the_valence_band_top_eV": {"300 K": [-0.12, -0.06, 0.0, 0.09], "600 K": [-0.32, -0.2, -0.08, 0.06], "900 K": [-0.54, -0.37, -0.19, 0.01]}, "conductivity_mass_in_electron_masses": {"300 K": [2.2, 2.2, 2.3, 3.3], "600 K": [3.5, 3.6, 3.6, 4.5], "900 K": [5.1, 5.2, 5.2, 6.1]}, "seebeck_mass_in_electron_masses": {"300 K": [3.0, 3.0, 3.0, 2.9], "600 K": [3.0, 3.0, 3.0, 2.9], "900 K": [2.9, 2.9, 2.9, 2.8]}, "highest_power_factor_over_relaxation_time_1e10_W_per_m_K2_s": {"300 K": 8.6, "600 K": 14, "900 K": 16}, "doping_at_that_power_factor_per_cm3": {"300 K": 3e+20, "600 K": 6e+20, "900 K": 1e+21}, "seebeck_coefficient_at_that_power_factor_microvolt_per_K": {"300 K": 163, "600 K": 180, "900 K": 186}, "gap_of_these_bands_eV": 1.27}, "structure": {"cell": {"a": 6.48, "b": 6.47, "c": 9.686, "alpha": 79.84, "beta": 71.52, "gamma": 67.68}, "sites": [["Sr", "2i", 0.0199, 0.2693, 0.4283], ["Sr", "2i", 0.0934, 0.7552, 0.1794], ["Sr", "2i", 0.2624, 0.2518, 0.0181], ["Sr", "2i", 0.4546, 0.2338, 0.6059], ["Zr", "2i", 0.3481, 0.7156, 0.7595], ["N", "2i", 0.1391, 0.516, 0.804], ["N", "2i", 0.2037, 0.9718, 0.6159], ["N", "2i", 0.3235, 0.4826, 0.3692], ["N", "2i", 0.3399, 0.8691, 0.9347]], "relaxed_in": "r²SCAN", "starting_structure": "a calculated one from the Materials Project"}, "ground_state": {"method": "r²SCAN", "program": "dft", "energy_above_hull_meV_per_atom": 0, "magnetic_order": "none"}, "notes_on_the_results": {"notes": ["The undoped crystal's own electrons and holes change the coefficient by 10 μV/K or more up to 10¹⁸ per cm³ at 900 K, and the second set's often at heavier doping and lower temperature too. Those values hang on the gap, and on giving electrons and holes the same relaxation time. r²SCAN usually makes a gap too narrow. HSE06 gives these bands a gap of 1.76 eV.", "The bands have a gap of 1.27 eV, against a gap of 1.27 eV without spin–orbit coupling.", "Within 0.3 eV of their top, the valence bands have maxima at the zone-boundary point k = (0.5, 0.5, 0) (one valley), at the zone-boundary point k = (0, 0, 0.5) (one valley, 0.02 eV lower) and at a point near k = (0.42, 0.38, 0.27) (2 valleys, 0.25 eV lower). Here k is in the reciprocal axes of the conventional cell. Valleys with a barrier of under 15 meV between them count as one. Where two bands cross, the interpolation can make the crossing look like a valley.", "The sums count the calculated bands' states within 1.2 eV of the band edges, with BoltzTraP2's limit on the Fermi function's argument (fd._FD_XMAX) set to 60. For the second set, our script finds the mean squared velocity at each energy in bins of 0.005 meV, on up to eight randomly shifted k-meshes.", "BoltzTraP2 interpolated the bands from 1,396 k-points that symmetry leaves distinct, and misses further points near the edges by about 1 meV. The crystal's lattice planes lie up to 9.2 Å apart, so each k-point near a band edge was put on a line of 16 across the zone, at right angles to those planes. As a check, the sums were repeated with lines of half as many, and with a Fourier series that is smoother from one line to the next, each time with other random shifts. That changes the given tables of Seebeck coefficients and conductivities by 1% or less, with a coefficient's size taken as at least 86 μV/K and at most 500.", "The undoped values hang on the gap, and the coefficient above all on the assumption that electrons and holes have the same relaxation time. At 600 and 900 K they hold only for a perfect crystal, since a real one's defects can outnumber so few carriers. At 300 K so few carriers cross the gap that they aren't given.", "The highest power factor is sought among the dopings of 10¹⁷ to 10²¹ per cm³ that give the coefficient the carriers' own sign, and leave the Fermi level within 0.5 eV of the gap. At 900 K it is still rising at one of those limits."]}, "run_times": {"this_property": ["r²SCAN+SOC single point with band energies, 3 runs (18 atoms, 32 k-points): from 28 s (bands at 43 k-points) to 76 s (bands at 117 k-points) on 16 vCPUs (AMD EPYC), summing to 2.4 min.", "r²SCAN+SOC single point with band energies, 5 runs (18 atoms, 32 k-points): from 1.9 min to 13 min (both of those: bands at 243 k-points) on 16 vCPUs (Intel Xeon), summing to 32 min.", "BoltzTraP2, band interpolation and Boltzmann transport, 3 runs (18 atoms, 15 bands): from 19 s (700 irreducible k-points) to 27 s (1,396 irreducible k-points) on 4 vCPUs, summing to 70 s.", "BoltzTraP2, band interpolation and search for valleys (18 atoms, 15 bands, 186 irreducible k-points): 4 s on 4 vCPUs (Intel Xeon).", "Together these used 9.4 vCPU-hours."]}}